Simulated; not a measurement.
{"formula": "Ca4BiSbO", "space_group": "I4mm", "property": "effective masses", "method": {"name": "r²SCAN+rVV10 without spin–orbit coupling or phonons, as the bare bands' conductivity masses, averaged over each edge's carriers at 300 K", "program": "The DFT code and BoltzTraP2 26.3.1", "known_error": "Without spin–orbit coupling, masses in compounds of Tl, Pb, Bi, Po or At can be far off, and in our tests on two lead chalcogenides were about four times the measured ones or more."}, "notes": ["A carrier's mass is the harmonic mean over directions.", "The distance to the next band is the least at one k-point, among the states within 0.1 eV of the edge.", "Spin–orbit coupling on its heavy atoms can change the masses markedly.", "Coordinates of k are in the reciprocal axes of the conventional cell.", "The remaining notes are on the crystal's structure and ground state.", "Without spin–orbit coupling, the gap in r²SCAN+rVV10 of a compound of Pb, Bi or Po can be far wider than the real one, as it is in PbTe and Bi₂Te₃.", "With spin–orbit coupling a gap in r²SCAN+rVV10 is usually too narrow, so it needn't be nearer the real one than the gap without."], "structure": {"cell": {"a": 4.687, "c": 16.396}, "sites": [["Ca", "2a", 0, 0, 0], ["Ca", "2a", 0, 0, 0.3306], ["Ca", "4b", 0, 0.5, 0.1594], ["Bi", "2a", 0, 0, 0.8015], ["Sb", "2a", 0, 0, 0.5223], ["O", "2a", 0, 0, 0.1531]], "relaxed_in": "r²SCAN+rVV10", "starting_structure": "a calculated one from the Alexandria database"}, "values": {"electron_mass_mₑ": 0.26, "electron_masses_by_direction_mₑ": {"in the ab plane": 0.19, "along c": 1.1}, "electron_density_of_states_mass_mₑ": 0.33, "effective_density_of_conduction_states_at_300_K_per_cm3": 4.7e+18, "conduction_bottom_at": "zone-boundary point k = (0, 0, 1)", "distance_to_the_next_conduction_band_eV": 0.4, "hole_mass_mₑ": 0.36, "hole_masses_by_direction_mₑ": {"in the ab plane": 0.28, "along c": 0.84}, "hole_density_of_states_mass_mₑ": 0.71, "effective_density_of_valence_states_at_300_K_per_cm3": 1.5e+19, "valence_top_at": "Γ", "distance_to_the_next_valence_band_eV": 0.0}, "ground_state": {"method": "r²SCAN+rVV10", "program": "dft", "energy_above_hull_meV_per_atom": 0, "magnetic_order": "none"}, "notes_on_the_results": {"notes": ["Two bands meet at the valence top."]}, "run_times": {"this_property": ["r²SCAN+rVV10 single point with band energies, 2 runs (7 atoms, 75 k-points): 16 s (bands at 48 k-points) and 24 s (bands at 86 k-points) on 4 vCPUs (AMD EPYC).", "r²SCAN+rVV10 single point with band energies, 4 runs (7 atoms, 75 k-points): from 8 s (bands at 229 k-points) to 13 s (bands at 320 k-points) on 16 vCPUs (AMD EPYC), summing to 38 s.", "BoltzTraP2, band interpolation and Boltzmann transport (7 atoms, 5 bands, 490 irreducible k-points): 21 s on 4 vCPUs (AMD EPYC).", "Together these used 14 vCPU-minutes."]}}